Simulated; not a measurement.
{"formula": "BaPd2BiAs", "space_group": "P2_1/m", "property": "relaxed structure and formation energy", "method": {"name": "r²SCAN", "program": "dft", "known_error": "On compounds other than oxides and halides in our tests, it missed measured formation enthalpies by 0.06 eV per atom and volumes by 1.6% on average. Its competing phases and elements may have used any of our builds. Put on one zero, their energies agreed within 0.13 meV per atom in nine of ten, but about one magnetic run in fifty ended in another state."}, "notes": ["A learned potential took the relaxation's first steps, and DFT finished it. No distortion of lower symmetry was looked for, except any that an order of spins or orbitals brings, so the crystal may be unstable against one.", "The values with spin–orbit coupling rest on a further run, with no atom moved. All the others leave it out. In our tests on four compounds of Pb, formation energies lay 0.12 eV per atom below measured enthalpies on average without the coupling, and 0.03 below with it.", "The hull is built from a list of measured and predicted phases of these elements, in the same method. Most of those were relaxed by a learned potential and then loosely by DFT, which in a few left the potential's cell as it was.", "In our tests the cohesive energies of 22 transition metals missed by 0.4 eV per atom on average, and a compound carries its elements' errors in proportion.", "Without spin–orbit coupling, which lowers free atoms of Tl, Pb, Bi and Po, the cohesive energy is too high.", "The states at the Fermi level are averaged over about 0.1 eV.", "A label such as Pd1 counts that element's sites, in the structure's order.", "Our list of phases has no other structure of this formula, so none was compared."], "values": {"formation_energy_eV_per_atom": -0.767, "energy_above_hull_meV_per_atom": 8, "cohesive_energy_eV_per_atom": 3.85, "band_gap_eV": 0.0, "states_at_fermi_level_per_eV_per_atom": 0.5, "unenhanced_sommerfeld_coefficient_mJ_per_K2_per_mol_of_atoms": 1.19, "density_g_per_cm3": 8.8, "volume_Å3_per_atom": 23.94, "magnetic_order": "none", "formation_energy_with_spin_orbit_eV_per_atom": -0.747, "band_gap_with_spin_orbit_eV": 0.0, "states_at_fermi_level_with_spin_orbit_per_eV_per_atom": 0.49, "dimensions_of_bonding": 3, "is_polar": false, "nearest_neighbours_Å": {"Pd–As": 2.57, "Pd–Bi": 2.74, "Ba–As": 3.39}, "neighbours": {"Ba": "4 As (2 at 3.39, 1 at 3.43 and 1 at 3.47 Å), 8 Pd at 3.43 to 3.69 Å and 4 Bi (2 at 3.62 and 2 at 3.71 Å) [1 more Bi at 4.19 Å]", "Pd1": "4 As (2 at 2.57, 1 at 2.58 and 1 at 2.60 Å) and 1 Bi at 2.91 Å [PdAs₄, all to one side, with angles of 81, 82, 134 and 137°]", "Pd2": "4 Bi (1 at 2.74, 2 at 2.77 and 1 at 2.80 Å), 2 Pd at 3.05 Å and 1 Ba at 3.46 Å", "Bi": "5 Pd at 2.74 to 2.91 Å and 4 Ba (2 at 3.62 and 2 at 3.71 Å) [1 more Ba at 4.19 Å]", "As": "4 Pd (2 at 2.57, 1 at 2.58 and 1 at 2.60 Å) and 4 Ba (2 at 3.39, 1 at 3.43 and 1 at 3.47 Å) [AsPd₄Ba₄ triangular dodecahedron]"}, "lowest_mixture_of_other_formulas": [{"formula": "BaPd2As2", "space_group": "I4/mmm", "share_of_atoms": 0.5, "formation_energy_eV_per_atom": -0.852, "structure_is_from": "the Materials Project"}, {"formula": "BaPd2Bi2", "space_group": "P2_1/m", "share_of_atoms": 0.5, "formation_energy_eV_per_atom": -0.698, "structure_is_from": "the Materials Project"}], "energy_above_that_mixture_meV_per_atom": 8}, "structure": {"cell": {"a": 4.813, "b": 4.734, "c": 10.513, "beta": 91.63}, "sites": [["Ba", "2e", 0.2397, 0.25, 0.2667], ["Pd", "2e", 0.2522, 0.25, 0.593], ["Pd", "2e", 0.7994, 0.25, 0.0004], ["Bi", "2e", 0.2836, 0.25, 0.8696], ["As", "2e", 0.7483, 0.25, 0.5019]], "relaxed_in": "r²SCAN", "before_relaxation": {"source": "a calculated one, made by putting other elements into a structure from the Materials Project or the Crystallography Open Database and relaxing it with the learned potential PET-OMat", "space_group": "P2_1/m", "cell": {"a": 4.821, "b": 4.773, "c": 10.654, "beta": 91.41}, "sites": [["Ba", "2e", 0.2387, 0.25, 0.2656], ["Pd", "2e", 0.2548, 0.25, 0.5937], ["Pd", "2e", 0.7963, 0.25, 0.0017], ["Bi", "2e", 0.2811, 0.25, 0.8687], ["As", "2e", 0.751, 0.25, 0.5006]]}}, "notes_on_the_results": {"notes": ["Through its 4 As, Ba shares a face with 1 Pd, edges with 4 Ba and 4 Pd, and corners with 4 Ba (Ba–As–Ba 88°) and 4 Pd. Through its 4 As, Pd1 shares a face with 1 Ba, edges with 4 Ba and 4 Pd, and corners with 4 Ba and 4 Pd (Pd–As–Pd 134 to 137°). That count leaves out Bi.", "The formation energy is relative to bcc Ba, fcc Pd (ferromagnetic in r²SCAN, unlike the real metal; the moments lower that metal by about 10 meV per Pd atom), rhombohedral Bi and black As (not its usual form).", "No lower state came from starting with parallel or opposed spins."]}, "run_times": {"relaxation_and_ground_state": ["The learned potential PET-MAD, first guess at the structure, which DFT may not use (10 atoms): 15 s on 4 vCPUs (Intel Xeon).", "r²SCAN single point, 6 runs (10 atoms): from 9 s (144 k-points, light settings) to 29 s (360 k-points) on 4 vCPUs, summing to 2.0 min.", "r²SCAN single point, 6 runs (spin-polarised, light settings): from 9 s (10 atoms, 144 k-points) to 16 s (20 atoms, 72 k-points) on 16 vCPUs (Intel Xeon), summing to 80 s.", "r²SCAN relaxation (10 atoms, 168 k-points, 5 steps): 10 s on 16 vCPUs (AMD EPYC).", "r²SCAN single point with band energies (10 atoms, 196 k-points, bands at 282 k-points): 44 s on 16 vCPUs (Intel Xeon).", "r²SCAN single point with density of states (10 atoms, 72 k-points, 576-point k-mesh for the density of states): 22 s on 4 vCPUs (AMD EPYC).", "r²SCAN+SOC single point with density of states (10 atoms, 72 k-points, 576-point k-mesh for the density of states): 82 s on 16 vCPUs (Intel Xeon).", "Together these used 68 vCPU-minutes."]}}